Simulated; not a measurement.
{"reaction": "[Ce(H₂O)₈]³⁺ + P₂O₇⁴⁻ ⇌ [Ce(P₂O₇)(H₂O)₆]⁻ + 2 H₂O", "what": "Binding of P₂O₇⁴⁻, to give Ce(III) with 1 × pyrophosphate, at a net charge of −1", "ligand": {"name": "pyrophosphate", "as_a_neutral_molecule": "H₄P₂O₇", "SMILES_without_its_movable_protons,_and_with_its_donors_numbered": "[O-:1]P([O-:2])(=[O:3])OP([O-:4])([O-:5])=[O:6]"}, "about": "An equilibrium in water at 25 °C and infinite dilution, of the sort that decides what wet etches, cleans and polishes dissolve and keep in solution. A complex here has one central atom, and is given in its lowest form found, with whatever number of bound waters that has. Ions and ligands are crossed to fill series, so many of these species would really precipitate, polymerise or react further, or form too slowly to be seen, and none of that is considered.", "series": ["Binding of P₂O₇⁴⁻, to give M(III) with 1 × pyrophosphate, at a net charge of −1", "Binding of L, with a charge of −4, to give Ce(III) with 1 × L, at a net charge of −1", "Binding of P₂O₇⁴⁻, to give Ce(III) with n × pyrophosphate, at a net charge of +3 − 4n"], "method": {"solvent": "There are two models of the water, both inside a continuum. The fuller one gives each solute 12 explicit outer waters, beyond any that are bound to its centre. The other has no outer waters. The continuum has no hydrogen bonds, and hydrates small or highly charged ions too weakly, so without outer waters a reaction that neutralises charge is often too favourable by many powers of ten.", "structures": "The learned potential OrbMol-v2, with a cheap continuum and corrections from DFT, searched the number of bound waters, the donors, the protons' places, the shape and the conformation. The lowest forms were then relaxed in B3LYP-D4 by PySCF, in C-PCM water with SMD's radii, with def2-SVP on H to F, def2-TZVP on heavier atoms (less the main groups' f functions), and diffuse functions on N, chalcogens and halogens. They were ranked by their free energy in ωB97M-V, the main method, less 8 kJ/mol for each bound water, which is our estimate of its gain from outer waters. The lowest was given outer waters, as were any close second and any likely form with one or two more bound waters, which may last only among outer ones. The lowest of those was then taken, by that method and the potential's vibrations, or by DFT's own where those were in doubt. It's used in every method. The model with no outer waters uses the form from which that cluster was begun, which needn't be its own lowest. Except under its clusters, a species is described below as it is with no outer waters.", "outer_waters": "The learned potential searched about 250 arrangements of the outer waters on that form, and B3LYP-D4 relaxed the whole of the likeliest cluster in which the solute keeps its protons and ligands. Its vibrations are from one-sided differences of DFT's forces, less the potential's estimate of their anharmonic error. A solute X has the chemical potential of X(H₂O)₁₂, less that of (H₂O)₁₂ at a twelfth of the liquid's concentration. One minimum so stands for the liquid's many arrangements. Bound waters may come off as it relaxes, which leaves more than 12 outer ones, and those further ones are subtracted at water's own chemical potential. The solute's conformation isn't searched again among the waters, so it may keep an inner hydrogen bond that they would really open. A free ligand, or an ion with only water's ligands, usually has the mean of two or three independent searches. Any CCSD(T) value with outer waters is ωB97M-V's, plus what CCSD(T) changes in the reaction without them, in which each proton is for this counted as H₃O⁺ less H₂O. There is none if a species has another form among the waters.", "free_energies": "All methods share the terms for nuclear motion: a rigid rotor with B3LYP-D4's unscaled harmonic vibrations, from differences of its forces, with Grimme's free-rotor entropy for modes under about 100 cm⁻¹. Small imaginary wavenumbers, which waters' nearly free turns often give, count as real. The terms include the spin's multiplicity and the symmetry number, which for a complex and its clusters is that of its donors on the nearest ideal polyhedron, halved if it's chiral and its ligand isn't. A linear complex has the whole molecule's, if that is larger. Other forms, conformers and orbital degeneracy aren't counted. Solutes are at 1 mol/L, and water is the pure liquid.", "stand_ins": "So it searched again, with a closed-shell element standing in for the centre, for the forms and outer waters of [Ce(H₂O)₈]³⁺, and for the forms and outer waters of [Ce(P₂O₇)(H₂O)₆]⁻. DFT relaxed both results with the real element, and the second was taken if it was clearly lower or a new form.", "energies": "Final energies are single points by PySCF, in the def2-TZVPD basis with density fitting, in SMD's continuum of water at 25 °C, with SMD18's radii for Br and I and at least 2 Å for each metal. Elements past Kr have def2's scalar-relativistic core potentials, and there is no other relativity, no spin–orbit coupling and no counterpoise correction. The second continuum is C-PCM, with 1.2 times the van der Waals radii (1.32 Å for H, and at least 2.4 Å for metals) and no surface tensions. The values in a vacuum are on the same structures. There most ions with two or more negative charges don't bind their last electrons, which only the basis holds in. Ce has def2-TZVP, with no diffuse functions. Open shells are unrestricted. Several fillings of the centre's open shell were tried where its levels lie close. ", "water": "With outer waters, a water molecule's chemical potential is the step from (H₂O)₁₂ to (H₂O)₁₃, by the means of about 16 searches of each. Without them, it's that of one molecule in the continuum, at 55.34 mol/L.", "properties": "Charges, spins and Wiberg's bond orders are of ωB97M-V's orbitals in SMD, in intrinsic atomic orbitals that are built on the free atoms' Hartree–Fock orbitals. The frontier levels are that calculation's too, where the lowest empty one is often a diffuse state, and the dipole is about the centre of mass.", "tests": "Of 464 species that were searched again with twice the starts, 13 came out over 14 kJ/mol lower with outer waters, which is 2.5 powers of ten in a constant, and 13 as much higher. The largest fall was 25 kJ/mol. Of 925 searches of outer waters on ions that had several, 1 ended over 25 kJ/mol above their middle one, or the lower of two. Such a stray is left out, but wouldn't be noticed in a complex with a ligand, which nearly always has only one. In 189 reactions with no outer waters, ωB97M-V/def2-QZVPPD was 2.9 kJ/mol from the main method on average (4.2% of their free energies' mean size). In 189 reactions with no outer waters, ωB97M-V by Psi4 was 0.9 kJ/mol from the main method on average (1.3% of their free energies' mean size).", "runs": "The runs below include those on rival forms, whose warnings needn't apply to the forms that are used."}, "results": [{"model": "with 12 outer waters", "equation": "[Ce(H₂O)₈]³⁺ + P₂O₇⁴⁻ ⇌ [Ce(P₂O₇)(H₂O)₆]⁻ + 2 H₂O", "known_error": "Against 553 binding constants that were measured, or follow from measured constants, ωB97M-V's values with 12 outer waters were 2.5 powers of ten off on average (50% of their mean size), with a mean error of +1.8. The other methods' average misses were: PBE0-D3(BJ) 3.3, r²SCAN-D4 2.9, CCSD(T) 2.5 (on 131). Between like-charged cases that differ only in the ion or the ligand, the 2741 changes were off by 67% of their measured mean size, and 92% of the 1754 of a power of ten or more had the right sign. Within one oxidation state, the 2708 changes were off by 67% of their measured mean size, and 92% of the 1736 of a power of ten or more had the right sign. The check of ωB97M-V, whose marks were 2 powers of ten, 50% and 85%, was missed. For the 172 with a ligand that we class, like this one, as binding by two donors, the mean error was +2.3, with a standard deviation of 1.8. For the 6 with this case's charges, the mean error was +11.4, with a standard deviation of 2.8. For the 12 with this ion, the mean error was +1.8, with a standard deviation of 2.0. For the 2 with this ligand, the mean error was +4.5.", "scatter": "Independent searches of one solute's outer waters scatter by about 6 kJ/mol, which here is a standard deviation of about 1.4 in the value.", "log₁₀ K of binding": {"ωB97M-V": 14.8, "PBE0-D3(BJ)": 15.6, "r²SCAN-D4": 15.2}, "agreement": "The 3 methods agree in sign, and span 0.8, or 5% of ωB97M-V's value. They share the structures and the model of the water, whose errors aren't in that spread."}, {"model": "with no outer waters", "equation": "[Ce(H₂O)₈]³⁺ + P₂O₇⁴⁻ ⇌ [Ce(P₂O₇)(H₂O)₆]⁻ + 2 H₂O", "known_error": "Against 553 binding constants that were measured, or follow from measured constants, ωB97M-V's values with no outer waters were 9.3 powers of ten off on average (185% of their mean size), with a mean error of +9.3. The other methods' average misses were: PBE0-D3(BJ) 10.0, r²SCAN-D4 10.1, LC-ωPBE-D3(BJ) 10.4, CCSD(T) 9.1 (on 188). Between like-charged cases that differ only in the ion or the ligand, the 2741 changes were off by 121% of their measured mean size, and 93% of the 1754 of a power of ten or more had the right sign. Within one oxidation state, the 2708 changes were off by 120% of their measured mean size, and 93% of the 1736 of a power of ten or more had the right sign. The check of ωB97M-V, whose marks were 2 powers of ten, 50% and 85%, was missed. For the 172 with a ligand that we class, like this one, as binding by two donors, the mean error was +9.8, with a standard deviation of 4.6. For the 6 with this case's charges, the mean error was +37.6, with a standard deviation of 11.6. For the 12 with this ion, the mean error was +8.8, with a standard deviation of 4.4. For the 2 with this ligand, the mean error was +19.2.", "log₁₀ K of binding": {"ωB97M-V": 30.0, "PBE0-D3(BJ)": 31.9, "r²SCAN-D4": 32.3, "LC-ωPBE-D3(BJ)": 30.9}, "agreement": "The 4 methods agree in sign, and span 2.3, or 8% of ωB97M-V's value. They share the structures and the model of the water, whose errors aren't in that spread.", "in_another_continuum": {"ωB97M-V in C-PCM": 51.4}}], "free_energy's_parts_kJ_per_mol": {"ωB97M-V energy in a vacuum": -4301.7, "ωB97M-V SMD solvation": 4117.8, "B3LYP-D4 nuclear motion, with spin and symmetry": 13.0, "total with no outer waters": -171.0, "ωB97M-V change to the model with outer waters": 86.6, "total with 12 outer waters": -84.4}, "species": [{"species": "[Ce(H₂O)₈]³⁺", "spin": "doublet", "spins_tried": ["doublet"], "ωB97M-V_⟨S²⟩": 0.75, "coordination_number": 8, "shape": "square antiprismatic", "bonds_to_the_centre": [{"donor": "H₂O", "B3LYP-D4_lengths_Å": [2.553, 2.557, 2.558, 2.562, 2.57, 2.571, 2.587, 2.587], "ωB97M-V_bond_orders": [0.32, 0.32, 0.32, 0.32, 0.31, 0.31, 0.3, 0.3]}], "ωB97M-V_charges_e": {"Ce": 1.59, "H₂O, on average": 0.18}, "ωB97M-V_spin_on_the_centre": 1.0, "most_positive_proton": {"on": "O", "ωB97M-V_charge_e": 0.432, "B3LYP-D4_bond_length_Å": 0.971}, "ωB97M-V_levels_eV": {"highest filled": -9.406, "lowest empty": 0.148}, "ωB97M-V_dipole_D": 0.64, "ωB97M-V_SMD_solvation_energy_kJ_per_mol": -1853.2, "B3LYP-D4_zero_point_energy_kJ_per_mol": 493.0, "symmetry_number": 8, "searched": {"relaxations by the learned potential": 528, "constitutions ranked by DFT": 22, "forms that DFT began to relax": 13}, "other_forms": [{"form": "[Ce(H₂O)₉]³⁺", "spin": "doublet", "shape": "tricapped trigonal prismatic", "donors": {"H₂O": 9}, "free_energy_above_it_with_no_outer_waters_kJ_per_mol": {"ωB97M-V": -2.5, "PBE0-D3(BJ)": 3.0, "r²SCAN-D4": -5.6, "LC-ωPBE-D3(BJ)": 4.5}}, {"form": "[Ce(H₂O)₇]³⁺", "spin": "doublet", "shape": "capped octahedral", "donors": {"H₂O": 7}, "free_energy_above_it_with_no_outer_waters_kJ_per_mol": {"ωB97M-V": 10.2, "PBE0-D3(BJ)": 6.1, "r²SCAN-D4": 14.4, "LC-ωPBE-D3(BJ)": 4.2}}], "forms_compared_with_outer_waters": {"about": "Each is from its own search, and as DFT left it. ", "forms": [{"form": "[Ce(H₂O)₈]³⁺", "spin": "doublet", "shape": "square antiprismatic", "donors": {"H₂O": 8}}, {"form": "[Ce(H₂O)₉]³⁺", "spin": "doublet", "shape": "capped square antiprismatic", "donors": {"H₂O": 9}}]}, "its_clusters_with_outer_waters": [{"hydrogen_bonds_given_to_the_outer_waters": 15, "hydrogen_bonds_taken_from_them": 6, "ωB97M-V_charge_on_them_e": 0.63, "B3LYP-D4_bonds_to_the_centre_Å": {"H₂O": [2.527, 2.54, 2.597, 2.598, 2.6, 2.601, 2.615, 2.618]}, "ωB97M-V_chemical_potential_less_that_with_no_outer_waters_kJ_per_mol": -4.1}, {"hydrogen_bonds_given_to_the_outer_waters": 15, "hydrogen_bonds_taken_from_them": 2, "ωB97M-V_charge_on_them_e": 0.85, "B3LYP-D4_bonds_to_the_centre_Å": {"H₂O": [2.527, 2.531, 2.538, 2.554, 2.568, 2.568, 2.625, 2.665]}, "ωB97M-V_chemical_potential_less_that_with_no_outer_waters_kJ_per_mol": -20.2}]}, {"species": "P₂O₇⁴⁻", "spin": "singlet", "ωB97M-V_most_negative_donor's_charge_e": -1.22, "ωB97M-V_levels_eV": {"highest filled": -8.695, "lowest empty": 1.201}, "ωB97M-V_dipole_D": 1.78, "ωB97M-V_SMD_solvation_energy_kJ_per_mol": -3196.1, "B3LYP-D4_zero_point_energy_kJ_per_mol": 72.6, "symmetry_number": 2, "searched": {"relaxations by the learned potential": 220, "constitutions ranked by DFT": 1, "forms that DFT began to relax": 5}, "its_clusters_with_outer_waters": [{"hydrogen_bonds_given_to_the_outer_waters": 0, "hydrogen_bonds_taken_from_them": 14, "ωB97M-V_charge_on_them_e": -1.09, "ωB97M-V_chemical_potential_less_that_with_no_outer_waters_kJ_per_mol": -116.8}, {"hydrogen_bonds_given_to_the_outer_waters": 0, "hydrogen_bonds_taken_from_them": 16, "ωB97M-V_charge_on_them_e": -1.15, "ωB97M-V_chemical_potential_less_that_with_no_outer_waters_kJ_per_mol": -116.4}, {"hydrogen_bonds_given_to_the_outer_waters": 0, "hydrogen_bonds_taken_from_them": 14, "ωB97M-V_charge_on_them_e": -1.08, "ωB97M-V_chemical_potential_less_that_with_no_outer_waters_kJ_per_mol": -119.3}]}, {"species": "[Ce(P₂O₇)(H₂O)₆]⁻", "spin": "doublet", "spins_tried": ["doublet"], "ωB97M-V_⟨S²⟩": 0.75, "coordination_number": 8, "shape": "square antiprismatic", "bonds_to_the_centre": [{"donor": "phosphoryl O of P₂O₇", "B3LYP-D4_lengths_Å": [2.374, 2.375], "ωB97M-V_bond_orders": [0.54, 0.54]}, {"donor": "H₂O", "B3LYP-D4_lengths_Å": [2.575, 2.583, 2.635, 2.636, 2.651, 2.666], "ωB97M-V_bond_orders": [0.32, 0.31, 0.27, 0.26, 0.25, 0.25]}], "ωB97M-V_charges_e": {"Ce": 1.41, "P₂O₇": -3.11, "H₂O, on average": 0.12}, "ωB97M-V_spin_on_the_centre": 1.01, "most_positive_proton": {"on": "O", "ωB97M-V_charge_e": 0.426, "B3LYP-D4_bond_length_Å": 0.97}, "ωB97M-V_levels_eV": {"highest filled": -8.425, "lowest empty": 0.409}, "ωB97M-V_dipole_D": 49.94, "ωB97M-V_SMD_solvation_energy_kJ_per_mol": -870.0, "B3LYP-D4_zero_point_energy_kJ_per_mol": 453.1, "symmetry_number": 1.0, "searched": {"relaxations by the learned potential": 912, "constitutions ranked by DFT": 116, "forms that DFT began to relax": 26}, "other_forms": [{"form": "[Ce(P₂O₇)(H₂O)₅]⁻", "spin": "doublet", "shape": "capped octahedral", "donors": {"phosphoryl O of P₂O₇": 2, "H₂O": 5}, "free_energy_above_it_with_no_outer_waters_kJ_per_mol": {"ωB97M-V": 2.8, "PBE0-D3(BJ)": -1.8, "r²SCAN-D4": 3.3, "LC-ωPBE-D3(BJ)": -2.5}}, {"form": "[Ce(P₂O₇)(H₂O)₅]⁻", "spin": "doublet", "shape": "dodecahedral", "donors": {"phosphoryl O of P₂O₇": 3, "H₂O": 5}, "free_energy_above_it_with_no_outer_waters_kJ_per_mol": {"ωB97M-V": 10.9, "PBE0-D3(BJ)": 12.5, "r²SCAN-D4": 12.0, "LC-ωPBE-D3(BJ)": 9.4}}], "B3LYP-D4_harmonic_wavenumbers_cm⁻¹": "80i 39 46 51 62 71 75 81 88 100 106 112 128 132 134 138 145 153 169 191 201 209 219 222 225 236 255 260 265 267 274 295 306 309 323 326 345 360 366 379 397 401 455 489 497 509 535 548 559 584 678 844 946 964 975 982 1020 1033 1124 1132 1568 1569 1571 1574 1596 1601 2910 2928 3758 3758 3759 3761 3813 3814 3837 3838 3838 3840", "B3LYP-D4_atoms_Å": "Ce 0.000 0.000 0.000; O -0.057 -1.168 -2.067; P 0.663 -2.457 -2.518; O 2.166 -2.342 -2.280; O 0.269 -2.915 -3.898; O 0.136 -3.638 -1.502; P -0.540 -3.533 -0.010; O 0.095 -2.284 0.641; O -2.035 -3.320 -0.233; O -0.177 -4.820 0.681; O 1.433 0.011 2.230; O 2.468 -0.303 -0.670; O 1.119 2.403 0.289; O -1.054 1.764 -1.652; O -2.466 -0.746 -0.175; O -1.413 1.327 1.784; H 0.972 0.431 2.974; H 1.603 -0.898 2.525; H 2.457 -1.110 -1.280; H 3.053 -0.531 0.068; H 0.497 3.124 0.473; H 1.743 2.415 1.031; H -1.499 2.525 -1.247; H -1.720 1.364 -2.233; H -3.003 -0.530 0.602; H -2.397 -1.756 -0.192; H -0.891 1.880 2.386; H -1.989 0.799 2.360", "forms_compared_with_outer_waters": {"about": "Each is from its own search, and as DFT left it. Their free energies are by ωB97M-V and B3LYP-D4's vibrations, since the learned potential's were in doubt here.", "forms": [{"form": "[Ce(P₂O₇)(H₂O)₆]⁻", "spin": "doublet", "shape": "dodecahedral", "donors": {"phosphoryl O of P₂O₇": 2, "H₂O": 6}, "free_energy_kJ_per_mol": 0}, {"form": "[Ce(P₂O₇)(H₂O)₆]⁻", "spin": "doublet", "shape": "square antiprismatic", "donors": {"phosphoryl O of P₂O₇": 2, "H₂O": 6}, "free_energy_kJ_per_mol": 19}]}, "its_clusters_with_outer_waters": [{"hydrogen_bonds_given_to_the_outer_waters": 9, "hydrogen_bonds_taken_from_them": 9, "ωB97M-V_charge_on_them_e": -0.18, "B3LYP-D4_bonds_to_the_centre_Å": {"phosphoryl O of P₂O₇": [2.416, 2.459], "H₂O": [2.548, 2.59, 2.597, 2.613, 2.657, 2.67]}, "ωB97M-V_chemical_potential_less_that_with_no_outer_waters_kJ_per_mol": -61.1}], "the_first_cluster's_B3LYP-D4_atoms_Å": "Ce 0.000 0.000 0.000; O 0.102 -1.219 -2.132; P 0.755 -2.560 -2.509; O 2.225 -2.584 -2.126; O 0.466 -2.985 -3.932; O 0.021 -3.692 -1.578; P -0.905 -3.499 -0.255; O -0.271 -2.339 0.541; O -2.308 -3.137 -0.720; O -0.818 -4.821 0.480; O 0.996 -0.085 2.414; O 2.457 -0.605 -0.299; O 1.204 2.309 0.590; O -0.328 1.814 -1.819; O -2.453 -0.458 -0.721; O -1.663 1.340 1.580; H 0.553 0.479 3.085; H 1.108 -0.960 2.819; H 2.475 -1.315 -0.995; H 2.889 -1.017 0.486; H 0.502 2.989 0.500; H 1.470 2.335 1.521; H -0.812 2.559 -1.406; H -0.874 1.461 -2.556; H -3.078 -0.284 0.013; H -2.467 -1.450 -0.818; H -1.296 1.518 2.474; H -2.503 0.842 1.721; O -3.711 -2.896 1.685; H -3.055 -3.316 2.286; H -3.304 -3.006 0.791; O -1.250 3.583 0.089; H -1.742 4.395 0.281; H -1.615 2.880 0.678; O -1.399 0.231 -3.802; H -2.331 -0.027 -3.755; H -0.919 -0.413 -3.213; O -0.409 1.674 4.022; H 0.001 2.522 4.253; H -0.857 1.374 4.829; O -3.891 -0.217 1.683; H -3.860 -1.210 1.784; H -4.822 0.040 1.752; O 3.567 -2.075 1.747; H 4.190 -1.771 2.423; H 2.755 -2.376 2.227; O 0.164 -1.012 -5.844; H 0.356 -1.744 -5.212; H -0.441 -0.449 -5.322; O -2.193 -3.322 -4.480; H -1.231 -3.203 -4.283; H -2.318 -2.879 -5.332; O 1.167 -3.003 2.710; H 1.413 -3.936 2.513; H 0.616 -2.766 1.917; O 1.646 -5.476 1.472; H 0.754 -5.307 1.079; H 2.271 -5.060 0.833; O -1.665 -4.323 3.041; H -0.930 -3.772 3.358; H -1.362 -4.597 2.139; O 3.412 -4.114 -0.209; H 3.633 -3.428 0.452; H 2.941 -3.615 -0.923"}], "run_times": ["a search by a learned potential (OrbMol-v2, with a cheap continuum), with single points by B3LYP-D4 in C-PCM water in PySCF, 2 runs (3 to 31 atoms): 18 to 640 s each on 8 vCPUs (AMD EPYC).", "relaxation of the likeliest forms by B3LYP-D4 in C-PCM water, in PySCF, 5 runs (28 to 31 atoms): 551 to 5,173 s each on 16 vCPUs (AMD EPYC, Intel Xeon).", "a search by a learned potential (OrbMol-v2, with a cheap continuum), with single points and forces by B3LYP-D4 in C-PCM water in PySCF (31 atoms): 680 s on 8 vCPUs (AMD EPYC).", "a search by a learned potential (OrbMol-v2, with a cheap continuum and a closed-shell stand-in for the centre), with single points by B3LYP-D4 in C-PCM water in PySCF (28 atoms): 506 s on 8 vCPUs (AMD EPYC).", "a search by a learned potential (OrbMol-v2, with a cheap continuum and a closed-shell stand-in for the centre), with single points and forces by B3LYP-D4 in C-PCM water in PySCF (28 atoms): 740 s on 8 vCPUs (AMD EPYC).", "relaxation of the likeliest forms by B3LYP-D4 in C-PCM water, in PySCF, 2 runs (9 to 19 atoms): 200 to 372 s each on 8 vCPUs (AMD EPYC).", "relaxation of the likeliest forms by B3LYP-D4 in C-PCM water, in PySCF (3 atoms): 17 s on 4 vCPUs (AMD EPYC).", "vibrations by B3LYP-D4 in C-PCM water, in PySCF, 2 runs (3 to 9 atoms): 5 to 274 s each on 4 vCPUs (AMD EPYC).", "def2-TZVPD single points in PySCF, in four functionals in SMD water, and in ωB97M-V also in C-PCM and a vacuum, 6 runs (3 to 25 atoms): 11 to 1,155 s each on 4 vCPUs (AMD EPYC, Intel Xeon).", "def2-TZVPD single points in PySCF, in four functionals in SMD water, and in ωB97M-V also in C-PCM and a vacuum, 16 runs (19 to 28 atoms): 748 to 2,083 s each on 8 vCPUs (AMD EPYC, Intel Xeon).", "vibrations by B3LYP-D4 in C-PCM water, in PySCF, 6 runs (25 to 28 atoms): 1,016 to 1,457 s each on 32 vCPUs (AMD EPYC, Intel Xeon).", "vibrations by B3LYP-D4 in C-PCM water, in PySCF, 2 runs (22 to 25 atoms): 736 to 1,107 s each on 16 vCPUs (AMD EPYC).", "a search of outer waters by a learned potential (OrbMol-v2, with a cheap continuum), 9 runs (45 to 67 atoms): 717 to 1,706 s each on 32 vCPUs (AMD EPYC, Intel Xeon).", "relaxation with outer waters by B3LYP-D4 in C-PCM water, in PySCF, 12 runs (61 to 67 atoms): 1,302 to 4,855 s each on 32 vCPUs (AMD EPYC, Intel Xeon).", "a search of outer waters by a learned potential (OrbMol-v2, with a cheap continuum), with a closed-shell stand-in for the centre, 6 runs (61 to 67 atoms): 1,123 to 2,475 s each on 32 vCPUs (AMD EPYC, Intel Xeon).", "def2-TZVPD single points in PySCF, in three functionals in SMD water, 4 runs (61 to 64 atoms): 1,321 to 1,954 s each on 32 vCPUs (AMD EPYC, Intel Xeon).", "vibrations with outer waters by B3LYP-D4 in C-PCM water, in PySCF, 34 runs (45 to 67 atoms): 1,165 to 7,175 s each on 32 vCPUs (AMD EPYC, Intel Xeon).", "a search by a learned potential (OrbMol-v2, with a cheap continuum), with single points by B3LYP-D4 in C-PCM water in PySCF, 2 runs (9 to 31 atoms): 36 to 1,860 s each on 16 vCPUs (Intel Xeon).", "relaxation with outer waters by B3LYP-D4 in C-PCM water, in PySCF, 3 runs (45 atoms): 872 to 1,776 s each on 16 vCPUs (AMD EPYC, Intel Xeon).", "def2-TZVPD single points in PySCF, in three functionals in SMD water, 3 runs (45 atoms): 686 to 825 s each on 16 vCPUs (AMD EPYC, Intel Xeon).", "a search by a learned potential (OrbMol-v2, with a cheap continuum), with single points and forces by B3LYP-D4 in C-PCM water in PySCF (34 atoms): 4,347 s on 16 vCPUs (Intel Xeon).", "relaxation of the likeliest forms by B3LYP-D4 in C-PCM water, in PySCF, 2 runs (31 to 34 atoms): 3,822 to 4,613 s each on 32 vCPUs (AMD EPYC).", "a search by a learned potential (OrbMol-v2, with a cheap continuum and a closed-shell stand-in for the centre), with single points by B3LYP-D4 in C-PCM water in PySCF (28 atoms): 3,350 s on 16 vCPUs (AMD EPYC).", "a search by a learned potential (OrbMol-v2, with a cheap continuum and a closed-shell stand-in for the centre), with single points and forces by B3LYP-D4 in C-PCM water in PySCF (34 atoms): 4,603 s on 16 vCPUs (AMD EPYC).", "a search for forms with more bound waters by a learned potential (OrbMol-v2, with a cheap continuum), with single points by B3LYP-D4 in C-PCM water in PySCF (31 atoms): 247 s on 16 vCPUs (AMD EPYC).", "def2-TZVPD single points in PySCF, in three functionals in SMD water, 2 runs (64 to 67 atoms): 1,578 to 2,746 s each on 60 vCPUs (Intel Xeon)."]}